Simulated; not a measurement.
{"material": "amorphous SiO₂/largely crystalline HfO₂ with an oxide layer of 50% Ra and 50% Zr, at 10.9×10¹⁴ cations/cm²", "family": "thinner and thicker dipole layers between amorphous silica and largely crystalline hafnia", "design": {"dopant": "Ra", "codopant": "Zr", "share": 50, "cations": 12}, "added_cations_1e14_per_cm2": {"Ra": 5.44, "Zr": 5.44}, "method": "Learned potentials made this structure. NEP89 quenched the two films, and PET-MAD relaxed them, and then, with every mass set to 25 u, melted the middle of the stack at 5000 K, held it at 3200 K for 4.5 ps, cooled it to 1400 K in 9 ps and then to 100 K, and relaxed it. r²SCAN at 500 eV (PAW, Γ point, dipole correction) then relaxed it for up to 12 steps, towards 0.12 eV/Å. Atoms tagged 0 stayed where the potentials put them, and those tagged 2 moved as one body. The undoped stacks' and crystalline oxides' values were calculated beforehand in the DFT code, with the same PAW files. A threshold shift is the vacuum step of a blank, which is the same stack with a layer of HfO₂, less this stack's. The blank's layer has as many cations as this one. What HSE06 adds to the blank is taken from a blank with eight. No cell was tested for whether bonds still join the silica to the hafnia.", "check_against_measurements": "At this dose the method failed its check. With La, Al and Y, mean shifts from the blank were 0.37 V off, where predicting no shift gives 0.29, though the three came out in the measured order. From the stack with no layer, which wasn't the check's zero, they were 0.20 V off. The measured values were interpolated or scaled from other doses, and the other elements and quantities are unchecked at this one. No measured shift was compared for Ra. No measured shift was compared for Zr.", "limits": "There is no silicon channel, gate metal or fixed charge, and the layer was put at the interface by hand. The potentials have no explicit long-range electrostatics. PET-MAD's energies favour large dipoles more than r²SCAN's do, so it probably exaggerates differences between layers. The slab's free faces can set its gap. The melt's height is fixed by an assumed volume for each oxide, which the added thickness mostly repeats.", "note": "This is one small glass. Its step scatters from glass to glass by 0.6 to 1.2 V, depending on the layer, so only the mean of many is a prediction. A state's shares are as the DFT code divides it among the atoms, and another division would give other shares.", "zero_of_the_shifts": "The blank only adds HfO₂ to HfO₂, which should shift nothing, yet its vacuum step lies 0.41 ± 0.05 V from that of the stack with no layer, for an unknown cause. So the zero of these shifts is unsure by about that much, and those from the blank were mostly more negative than the measured ones.", "threshold_shift_of_all_cells_V": {"mean": -0.946, "standard_error": 0.072, "cells": 127, "mean_from_the_stack_with_no_layer": -0.534}, "r2SCAN": {"vacuum_step_hafnia_less_silica_eV": -0.57, "slab_gap_eV": 3.153, "highest_filled_state_shares": {"O": 0.95, "Si": 0.0, "Hf": 0.05, "Zr": 0.0, "Ra": 0.01}, "lowest_empty_state_shares": {"O": 0.4, "Si": 0.04, "Hf": 0.0, "Zr": 0.55, "Ra": 0.01}, "threshold_shift_V": -1.321, "largest_force_left_eV_per_angstrom": 0.071, "dopants": {"Ra": {"effective_coordination_number": 6.37, "oxygen_bond_angstrom": 2.841, "share_of_its_oxygens_on_Si": 0.37, "share_of_its_oxygens_on_Hf": 0.48}, "Zr": {"effective_coordination_number": 5.17, "oxygen_bond_angstrom": 2.079, "share_of_its_oxygens_on_Si": 0.52, "share_of_its_oxygens_on_Hf": 0.33}}, "Si_O_Si_bridges": 41, "oxygens_on_one_Si": 14, "O_O_bonds": 0}, "structure_from_the_learned_potentials": {"cell_angstrom": [10.5, 10.5, 31.0], "elements": "O Si O O O O O O Si Si O O O Si O O O Si O O Si O O O Si Si O Si Si Si Si O O O O O O Si Si O Si O Si O O O O O Si Si O O O Si O O O Si O O Si O Si O O Si Si O O O O O Hf O O O Hf O O O O O O O O O Hf O Hf O O O O O O O Hf O O O O O Hf O Hf O O O Hf O Hf Hf Hf O O O Hf O Hf Hf O O O Hf Hf O Hf O Hf O O Hf O O O Hf O Hf Hf Hf O Hf O O O O O O Zr Ra O O O Zr O O Zr O Ra Ra Ra Ra O Ra Zr O O Zr O O Zr O O O", "tags": "110000110001111101010001101100011000100010010101110001001001010101101000212111222211222212122122111221111212222212121111211221222122111112122111111111111111111111111111111111", "positions_angstrom": [[9.155, 4.553, 14.422], [0.704, 1.225, 9.258], [7.84, 9.416, 5.693], [8.157, 5.403, 7.483], [1.144, 0.239, 5.94], [3.814, 4.537, 5.68], [7.32, 8.405, 10.109], [6.764, 0.731, 9.76], [5.002, 1.686, 6.216], [2.759, 5.348, 6.643], [5.724, 2.92, 5.47], [3.696, 3.729, 12.556], [4.984, 9.238, 10.238], [3.69, 10.365, 12.712], [3.4, 8.893, 12.152], [6.647, 9.152, 15.377], [7.448, 3.324, 8.991], [10.008, 5.081, 13.152], [1.737, 1.59, 8.062], [2.147, 0.18, 13.243], [8.158, 5.497, 5.855], [0.932, 2.723, 5.742], [3.029, 6.828, 6.062], [9.048, 5.346, 9.75], [8.972, 10.407, 13.534], [9.995, 9.21, 8.746], [10.033, 8.393, 10.143], [0.469, 3.304, 11.267], [6.322, 9.556, 6.259], [4.019, 7.942, 6.677], [8.679, 4.283, 8.533], [5.185, 5.957, 10.089], [9.464, 6.526, 12.567], [1.177, 5.092, 6.542], [6.14, 9.698, 7.877], [0.122, 8.522, 5.697], [0.943, 2.223, 12.379], [4.744, 5.787, 8.539], [5.435, 4.437, 5.924], [9.903, 0.354, 8.795], [6.229, 9.3, 13.84], [5.652, 0.36, 5.599], [0.051, 3.935, 6.32], [3.236, 6.313, 12.197], [9.838, 3.474, 7.714], [1.682, 4.349, 10.983], [8.956, 8.503, 7.733], [1.412, 0.452, 10.543], [1.03, 0.635, 12.124], [6.246, 2.192, 9.169], [4.578, 7.365, 8.114], [5.369, 8.294, 5.845], [9.338, 4.465, 5.366], [4.866, 2.658, 11.935], [8.583, 6.984, 5.455], [2.973, 9.179, 6.587], [0.063, 2.563, 9.921], [1.333, 9.26, 6.544], [5.412, 1.902, 7.761], [1.216, 5.089, 13.388], [9.041, 8.372, 6.111], [6.077, 2.75, 13.026], [1.845, 1.586, 6.442], [7.495, 9.952, 12.984], [5.596, 4.886, 7.486], [2.534, 4.889, 12.255], [6.349, 9.64, 9.484], [3.397, 1.702, 6.033], [10.135, 10.353, 12.4], [3.217, 5.222, 8.226], [0.969, 8.95, 8.1], [6.674, 5.241, 5.226], [6.581, 7.851, 25.348], [5.252, 7.76, 20.072], [0.037, 6.112, 25.722], [1.356, 9.159, 21.77], [6.133, 8.255, 21.75], [9.275, 6.026, 22.207], [2.479, 9.608, 25.769], [5.284, 9.6, 25.718], [2.798, 4.353, 23.945], [0.078, 4.364, 23.758], [4.223, 9.325, 22.079], [5.116, 4.965, 19.467], [2.48, 6.103, 25.763], [8.054, 0.854, 23.957], [6.58, 0.851, 25.345], [7.726, 9.605, 25.775], [1.106, 4.429, 21.814], [0.085, 0.855, 23.761], [10.028, 9.628, 17.547], [0.03, 2.616, 25.712], [2.804, 0.853, 23.954], [7.531, 10.328, 17.951], [5.335, 7.845, 23.76], [8.056, 7.858, 23.964], [2.869, 7.866, 21.392], [4.722, 1.375, 19.888], [10.284, 4.352, 20.431], [5.327, 4.35, 23.752], [2.474, 2.607, 25.764], [1.999, 2.488, 18.425], [5.687, 1.254, 21.663], [6.681, 10.106, 21.197], [2.87, 2.228, 20.264], [0.086, 7.869, 23.769], [2.997, 4.886, 17.171], [8.05, 4.359, 23.952], [3.918, 6.102, 24.235], [7.721, 2.605, 25.763], [9.168, 6.108, 24.248], [1.33, 4.357, 25.342], [3.884, 6.23, 18.222], [5.333, 0.847, 23.757], [6.596, 3.03, 21.322], [5.283, 6.096, 25.714], [6.83, 6.414, 19.375], [1.408, 2.361, 21.757], [10.19, 7.783, 21.63], [1.268, 8.269, 17.919], [5.279, 2.603, 25.711], [1.362, 6.496, 21.765], [4.02, 6.268, 22.144], [1.336, 7.858, 25.352], [1.331, 0.857, 25.346], [6.62, 5.77, 21.51], [3.92, 9.604, 24.24], [7.726, 6.101, 25.773], [9.164, 2.608, 24.238], [2.606, 7.442, 19.421], [0.036, 9.616, 25.732], [3.914, 2.604, 24.234], [4.13, 2.604, 22.106], [9.163, 2.668, 22.164], [9.756, 0.549, 19.838], [8.366, 4.368, 21.426], [2.821, 4.285, 20.664], [6.576, 4.352, 25.34], [0.352, 0.542, 21.602], [9.172, 9.608, 24.252], [2.804, 7.856, 23.957], [4.921, 4.564, 21.446], [5.701, 6.692, 17.602], [1.82, 0.506, 20.099], [9.39, 9.608, 22.147], [4.136, 1.199, 11.927], [9.71, 4.015, 11.965], [8.102, 7.497, 18.18], [4.756, 7.585, 11.337], [4.857, 9.565, 17.773], [5.9, 7.913, 12.993], [0.44, 7.044, 16.66], [7.089, 1.81, 16.032], [0.747, 0.856, 18.312], [8.007, 4.783, 19.428], [10.485, 8.078, 19.621], [8.7, 9.156, 19.182], [6.435, 4.368, 15.43], [0.377, 4.665, 17.852], [4.141, 3.226, 15.718], [7.355, 2.409, 18.695], [1.866, 7.773, 14.498], [2.06, 10.108, 17.45], [7.833, 6.821, 15.709], [8.65, 0.324, 16.287], [9.769, 1.788, 17.148], [8.851, 1.376, 14.215], [7.503, 3.073, 14.485], [4.822, 10.206, 13.894], [3.099, 7.697, 16.948], [8.754, 7.063, 10.673], [5.32, 2.858, 10.383], [7.946, 7.848, 20.688], [9.415, 9.502, 14.81]]}, "structure_after_r2SCAN": {"cell_angstrom": [10.5, 10.5, 31.0], "elements": "O Si O O O O O O Si Si O O O Si O O O Si O O Si O O O Si Si O Si Si Si Si O O O O O O Si Si O Si O Si O O O O O Si Si O O O Si O O O Si O O Si O Si O O Si Si O O O O O Hf O O O Hf O O O O O O O O O Hf O Hf O O O O O O O Hf O O O O O Hf O Hf O O O Hf O Hf Hf Hf O O O Hf O Hf Hf O O O Hf Hf O Hf O Hf O O Hf O O O Hf O Hf Hf Hf O Hf O O O O O O Zr Ra O O O Zr O O Zr O Ra Ra Ra Ra O Ra Zr O O Zr O O Zr O O O", "tags": "110000110001111101010001101100011000100010010101110001001001010101101000212111222211222212122122111221111212222212121111211221222122111112122111111111111111111111111111111111", "positions_angstrom": [[9.087, 4.605, 14.389], [0.681, 1.253, 9.25], [7.84, 9.416, 5.693], [8.157, 5.403, 7.483], [1.144, 0.239, 5.94], [3.814, 4.537, 5.68], [7.368, 8.495, 10.033], [6.744, 0.788, 9.757], [5.002, 1.686, 6.216], [2.759, 5.348, 6.643], [5.724, 2.92, 5.47], [3.499, 3.822, 12.294], [4.994, 9.289, 10.223], [3.626, 10.446, 12.513], [3.268, 8.979, 11.988], [6.624, 9.337, 15.162], [7.448, 3.324, 8.991], [9.896, 5.095, 13.1], [1.737, 1.59, 8.062], [2.13, 0.3, 13.168], [8.158, 5.497, 5.855], [0.932, 2.723, 5.742], [3.029, 6.828, 6.062], [9.053, 5.347, 9.731], [8.904, 10.523, 13.343], [9.995, 9.21, 8.746], [10.054, 8.37, 10.128], [0.322, 3.374, 11.198], [6.322, 9.556, 6.259], [4.019, 7.942, 6.677], [8.679, 4.283, 8.533], [5.204, 5.982, 10.072], [9.376, 6.551, 12.506], [1.177, 5.092, 6.542], [6.14, 9.698, 7.877], [0.122, 8.522, 5.697], [0.931, 2.353, 12.308], [4.744, 5.787, 8.539], [5.435, 4.437, 5.924], [9.903, 0.354, 8.795], [6.209, 9.427, 13.624], [5.652, 0.36, 5.599], [0.051, 3.935, 6.32], [3.059, 6.404, 11.996], [9.838, 3.474, 7.714], [1.444, 4.484, 10.81], [8.956, 8.503, 7.733], [1.45, 0.537, 10.503], [1.008, 0.761, 12.064], [6.228, 2.225, 9.145], [4.578, 7.365, 8.114], [5.369, 8.294, 5.845], [9.338, 4.465, 5.366], [4.679, 2.762, 11.71], [8.583, 6.984, 5.455], [2.973, 9.179, 6.587], [-0.06, 2.544, 9.9], [1.333, 9.26, 6.544], [5.412, 1.902, 7.761], [1.098, 5.134, 13.241], [9.041, 8.372, 6.111], [5.856, 2.88, 12.799], [1.845, 1.586, 6.442], [7.453, 10.037, 12.724], [5.596, 4.886, 7.486], [2.342, 4.996, 12.065], [6.357, 9.694, 9.486], [3.397, 1.702, 6.033], [10.115, 10.469, 12.238], [3.217, 5.222, 8.226], [0.969, 8.95, 8.1], [6.674, 5.241, 5.226], [6.448, 7.898, 24.9], [4.947, 7.837, 19.747], [-0.096, 6.159, 25.274], [1.234, 9.141, 21.305], [5.944, 8.322, 21.358], [9.152, 5.989, 21.731], [2.346, 9.656, 25.321], [5.151, 9.647, 25.27], [2.665, 4.4, 23.497], [-0.055, 4.411, 23.31], [4.074, 9.41, 21.666], [4.848, 5.052, 19.03], [2.347, 6.15, 25.315], [7.92, 0.901, 23.509], [6.446, 0.898, 24.897], [7.592, 9.652, 25.327], [0.824, 4.446, 21.31], [-0.049, 0.902, 23.313], [9.629, 9.738, 17.33], [-0.104, 2.663, 25.264], [2.67, 0.9, 23.506], [7.244, 10.782, 17.839], [5.201, 7.892, 23.312], [7.923, 7.905, 23.516], [2.745, 7.86, 20.891], [4.515, 1.42, 19.397], [10.092, 4.409, 19.839], [5.194, 4.397, 23.304], [2.34, 2.654, 25.316], [1.777, 2.493, 17.984], [5.535, 1.316, 21.125], [6.577, 10.156, 20.689], [2.657, 2.27, 19.794], [-0.047, 7.916, 23.321], [2.849, 4.789, 16.575], [7.917, 4.406, 23.504], [3.785, 6.149, 23.787], [7.588, 2.652, 25.315], [9.035, 6.155, 23.8], [1.197, 4.404, 24.894], [3.552, 6.231, 17.625], [5.2, 0.894, 23.309], [6.436, 3.062, 20.724], [5.15, 6.143, 25.266], [6.522, 6.561, 18.954], [1.229, 2.39, 21.303], [10.045, 7.776, 21.183], [0.902, 8.269, 17.568], [5.146, 2.65, 25.263], [1.219, 6.512, 21.31], [3.875, 6.304, 21.714], [1.203, 7.905, 24.904], [1.197, 0.904, 24.898], [6.435, 5.761, 21.021], [3.786, 9.651, 23.792], [7.592, 6.148, 25.325], [9.03, 2.656, 23.79], [2.332, 7.407, 18.954], [-0.098, 9.663, 25.284], [3.781, 2.651, 23.786], [3.994, 2.625, 21.649], [9.048, 2.864, 21.726], [9.629, 0.685, 19.54], [8.184, 4.416, 20.802], [2.605, 4.31, 20.248], [6.443, 4.399, 24.892], [0.29, 0.524, 21.182], [9.039, 9.655, 23.804], [2.671, 7.903, 23.509], [4.71, 4.599, 20.991], [5.395, 6.746, 17.161], [1.695, 0.507, 19.653], [9.245, 9.635, 21.681], [3.972, 1.294, 11.69], [9.543, 4.007, 11.934], [7.438, 8.07, 17.908], [4.635, 7.628, 11.295], [4.775, 9.533, 17.384], [5.849, 7.99, 12.864], [0.01, 7.088, 16.316], [6.728, 1.723, 15.523], [0.476, 0.881, 17.92], [7.775, 4.987, 18.787], [10.136, 8.178, 19.241], [8.306, 9.488, 19.1], [6.341, 4.334, 15.306], [0.05, 4.483, 17.22], [3.79, 3.079, 15.097], [6.396, 2.955, 17.87], [1.405, 8.036, 14.162], [1.66, 10.062, 16.975], [7.736, 6.912, 15.548], [8.334, 0.37, 16.116], [9.554, 1.868, 16.738], [8.762, 1.506, 13.937], [7.33, 3.097, 14.229], [4.815, 10.328, 13.614], [2.728, 7.67, 16.462], [8.701, 7.091, 10.628], [5.195, 2.961, 10.187], [7.703, 7.866, 20.385], [9.315, 9.582, 14.584]]}, "run_times": ["melt and quench of 2 cells with the learned potential PET-MAD, 64 runs (174 atoms): 2,303 to 6,166 s each on 4 vCPUs (AMD EPYC, Intel Xeon).", "r²SCAN relaxation, 127 runs (174 atoms): 258 to 2,136 s each on 16 vCPUs (AMD EPYC, Intel Xeon).", "HSE06 single point, 4 runs (174 atoms): 678 to 1,135 s each on 16 vCPUs (AMD EPYC)."]}